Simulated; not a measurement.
{"formula": "Fe3Co3Ge2", "space_group": "Pmmm", "property": "magnetocrystalline anisotropy and orbital moments", "method": {"name": "r²SCAN with spin–orbit coupling, in the projected form, by second variation, summed by tetrahedra", "program": "dft", "known_error": "On 20 ferromagnetic metals in our tests, given their measured structures and orders, it had the measured easy direction for 16 and the anisotropy constant within a factor of two for 10, but another order can reverse its sign. r²SCAN has no unique form for spins that can tilt. On 60 random magnets with small cells, in the DFT code but with smearing, older PAW data and coarser k-meshes, the spin–orbit part in its multicollinear form, which we trust less, differed from the projected form's by a median of 21%, and had the other sign for 6. In the projected form, second variation came within 10% of self-consistent runs for 56 of the 58 of those that had both."}, "notes": ["The anisotropy field is 2K/M, the magnetic hardness is √(K/μ₀M²), and the bound on the energy product is for a coercivity as large as that field.", "The anisotropy is for 0 K, and includes the dipolar energy. We haven't tested the orbital moments against measurements.", "An element's sites are numbered as they come in the structure.", "The remaining notes are on the crystal's structure and ground state.", "r²SCAN puts the magnetic metals Cr, Fe and Co too low in energy beside many of their compounds, so one that has been made can seem unstable, most of all where that element is among its competing phases.", "r²SCAN can give a metal moments that are too large, or that the real one lacks, and can choose the wrong order."], "structure": {"cell": {"a": 3.969, "b": 3.965, "c": 5.902}, "sites": [["Fe", "1a", 0, 0, 0], ["Fe", "2s", 0.5, 0, 0.2497], ["Co", "1c", 0, 0, 0.5], ["Co", "1f", 0.5, 0.5, 0], ["Co", "1h", 0.5, 0.5, 0.5], ["Ge", "2r", 0, 0.5, 0.2511]], "relaxed_in": "r²SCAN", "starting_structure": "a calculated one from the Alexandria database"}, "values": {"anisotropy_constant_MJ_per_m3": 0.17, "anisotropy_energy_meV_per_magnetic_atom": 0.017, "easy_axis": "b", "hard_axis": "c", "direction_is_clear_of_the_k_point_error": true, "anisotropy_field_T": 0.3, "magnetic_hardness_parameter": 0.32, "bound_on_the_energy_product_kJ_per_m3": 273, "spin_magnetisation_T": 1.44, "orbital_moments_μB": {"spins along b": {"Fe1": 0.039, "Fe2": 0.048, "Co1": 0.052, "Co2": 0.041, "Co3": 0.032}, "spins along a": {"Fe1": 0.035, "Fe2": 0.049, "Co1": 0.033, "Co2": 0.06, "Co3": 0.047}}}, "ground_state": {"method": "r²SCAN", "program": "dft", "energy_above_hull_meV_per_atom": 70, "magnetic_order": "ferromagnetic"}, "notes_on_the_results": {"notes": ["Spin–orbit coupling is added to the collinear state by second variation. In r²SCAN the spin moments within atomic spheres are Fe1 2.10, Fe2 2.97, Co1 1.38, Co2 1.41, Co3 1.35, Ge −0.05 μB. The magnetic atoms are taken to be those of Fe1, Fe2, Co1, Co2 and Co3.", "The easiest direction is b. Spins along a cost 0.0167 meV per magnetic atom more, and along c, the hardest, 0.0913. The barrier between the first two is K = 0.173 MJ/m³, to within about 0.021 from the k-points and how they are summed.", "In meV per magnetic atom, the energy along a less that along b is made of +0.0209 from spin–orbit coupling in second variation with smearing, +0.0040 from removing the smearing and −0.0081 from the dipolar fields between the atoms (without a sample's shape). Half the change in each element's spin–orbit energy is Fe +0.0264, Co −0.0082, Ge +0.0020. That splits what two elements cause together equally between them, and would add up to the first part if second order were exact.", "Orbital moments are means over a site's atoms, projected on orthogonalised (Löwdin) atomic orbitals, in second variation, and positive where parallel to the atom's spin.", "The dipolar part is summed over the spin density of the run without spin–orbit coupling. It leaves out each atom's field on itself, taking an atom to be all the points that lie nearest to it.", "In its projected form, r²SCAN sees the spin density only along the direction that is being tested, so a tilt of the spins away from that direction has no exchange field.", "The finest k-mesh has 4,000 points. The directions' energies are summed on it by tetrahedra, which have no smearing but converge more slowly with the k-mesh. The density, the spin and orbital moments and the elements' shares have a Gaussian smearing of 0.1 eV. The PAW data and the cutoff, of 561 eV, are the defaults of the DFT code."]}, "run_times": {"this_property": ["r²SCAN single point (8 atoms, 500 k-points, spin-polarised): 35 s on 4 vCPUs (Intel Xeon).", "NumPy and SciPy, dipolar sum over the spin density: 4 s on 4 vCPUs (Intel Xeon).", "r²SCAN single point with force-theorem magnetic anisotropy, continued from the converged state (8 atoms, 500 k-points, 4,000-point k-mesh for the non-self-consistent bands, spin-polarised): 4.5 min on 4 vCPUs (Intel Xeon).", "Together these used 21 vCPU-minutes."]}}